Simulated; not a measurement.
{"formula": "CsNp2O7", "space_group": "P2/m", "property": "refractive index and optical absorption", "method": {"name": "r²SCAN by independent particles, moved to HSE06's gap, without excitons, local fields, phonons or spin–orbit coupling", "program": "dft"}, "notes": ["Optical spectrum by independent particles, in the DFT code with r²SCAN, without excitons, local fields, phonons or spin–orbit coupling. Every transition is moved up by 2.06 eV, which makes the least direct gap 2.18 eV, as in HSE06. That is also its band gap.", "The remaining notes are on the crystal's structure and ground state.", "A partly filled 5f shell has several states in r²SCAN, and a calculation can end in one that is up to 0.1 eV per atom above the lowest, with another gap and another ranking of the magnetic orders.", "The ground state's moments on neptunium are the spins alone, without the orbital moments that spin–orbit coupling brings. The real moments on neptunium, and their order, may be quite different, or they may vanish.", "r²SCAN puts the filled 5f levels of neptunium too high and the empty ones too low, so the real gap may be much wider than r²SCAN's, as it was by 1.5 to 2 eV in our tests of three dioxides.", "r²SCAN can choose the wrong magnetic order, or give one to a crystal that really has none."], "caution": "Some of these results are doubtful; see the notes after them.", "values": {"refractive_index_at_589_nm": null, "onset_of_direct_absorption_at_1_per_μm_eV": null}, "structure": {"cell": {"a": 6.614, "b": 4.174, "c": 7.007, "beta": 106.49}, "sites": [["Cs", "1a", 0, 0, 0], ["Np", "2n", 0.3813, 0.5, 0.6897], ["O", "1e", 0.5, 0.5, 0], ["O", "2m", 0.3805, 0, 0.69], ["O", "2n", 0.1168, 0.5, 0.7123], ["O", "2n", 0.3441, 0.5, 0.3387]], "relaxed_in": "r²SCAN", "starting_structure": "a calculated one from the Alexandria database"}, "ground_state": {"method": "r²SCAN", "program": "dft", "energy_above_hull_meV_per_atom": 73, "magnetic_order": "antiferromagnetic"}, "notes_on_the_results": {"notes": ["The unshifted direct gap is under 0.15 eV. The dipoles grow as one over that gap, and a shift doesn't shrink them, so the absorption near the edge can be far too high. So none of the figures in these notes is given as a value.", "The transition across r²SCAN's least direct gap is forbidden or nearly so: its Kane energy 2|p|²/m is under 0.01 eV. No transition at that point up to 3.0 eV higher has a mean Kane energy of 1 eV. But absorption is strong just above that gap, from transitions at other k-points, so this one doesn't describe the edge, which is given no Kane energy.", "Averaged over polarisations, absorption reaches 1 per μm (10⁴ cm⁻¹) at 2.18 eV, which is at the band gap of 2.18 eV, and 10 per μm at 2.18 eV. At 589 nm (2.10 eV) there is none.", "Some polarisation reaches 1 per μm at 2.18 eV, and each has done so by 3.52 eV. But they don't all reach it at once until 4.07 eV, so no spread is given.", "Up to 9 eV, the mean ε₂, smoothed by 0.1 eV, has peaks of 4.5 at 4.4 eV, 3.1 at 5.8 eV and 3.6 at 7.2 eV.", "With the ions held, the mean permittivity is 4.97 in the static limit, for a long-wave index of 2.23 and a birefringence of 0.686. At 589 nm the mean refractive index is 4.13 (1.96 at 43° from a, 2.25 along b and 6.50 at 26° from c), with a birefringence of 4.540. The mean index doesn't rise from 656 nm to 486, where it is 2.79 and 1.48, so it has no Abbe number.", "Sunlight (AM1.5G) offers 11.0 mA/cm² above the band gap of 2.18 eV, of which a film 500 nm thick on a mirror, with no reflection at its front, absorbs 3.9. With only the radiative loss of a perfect absorber with that gap, the film's efficiency would be 6.7%.", "The shift exceeds the gap that it corrects, so the strength of the absorption near the edge is uncertain. In a magnet one shift for all transitions is crude, and those within an ion's own shell, which colour many such crystals, are missing. With Np, spin–orbit coupling could lower the edge by anything from almost nothing to about 1.2 eV, and no value from this spectrum is corrected for that. If p, d or f levels of Np form a band edge, spin–orbit coupling mixes them, which can brighten a weak or forbidden transition, though not one that parity forbids, and can shrink the spread between polarisations. r²SCAN misplaces the f levels of Np, so the transitions from or to them are unreliable.", "The remaining notes are on the crystal's structure and ground state.", "Another structure of this formula, one from Alexandria in space group C2/m, lies 17 meV per atom below the crystal."], "on_the_method": {"known_error": "Our tests don't cover a spectrum that fails its checks."}}, "run_times": {"this_property": ["HSE06 single point with band energies, 2 runs (20 atoms, 3×3×3 k-mesh, bands at 7 k-points, spin-polarised): 7.7 to 8.1 min each on 16 vCPUs (AMD EPYC).", "PBEsol+U single point, 2 runs (20 atoms, 9 k-points, spin-polarised): 17 to 27 s each on 4 vCPUs (AMD EPYC).", "PBEsol+U search for the lowest filling of the orbitals (20 atoms, 9 k-points, spin-polarised, light settings): 59 s on 4 vCPUs (AMD EPYC).", "r²SCAN single point with independent-particle optics, 2 runs (20 atoms, 252 k-points, spin-polarised): 75 s (1 k-point for the optics, 73 empty bands) and 26 min (121 empty bands, k·p interpolation between the k-points) on 16 vCPUs (AMD EPYC).", "Together these used 12 vCPU-hours."]}}